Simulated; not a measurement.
{"formula": "CuAlW2O8", "space_group": "P2/c", "property": "band gap", "method": {"name": "HSE06, without phonons or spin–orbit coupling, but for the values that name the coupling", "program": "dft", "known_error": "In our tests on nine compounds of Cu with an early transition metal, HSE06 was usually too wide, by 0.3 eV on average, and in two such oxides of Ag it was within 0.25."}, "notes": ["HSE06's band edges were sought on its k-mesh, at points where the ground state's bands lie at or near their edges, and where its own levels pointed to a narrower gap. So a place that symmetry doesn't fix is usually taken from those bands, and is only rough.", "The change that spin–orbit coupling makes to the gap is from HSE06 made self-consistent with it.", "Coordinates of k are in the reciprocal axes of the conventional cell.", "The remaining notes are on the crystal's structure and ground state.", "r²SCAN binds monovalent Cu in oxides too weakly against divalent Cu and the metal, by about 0.1 eV for each Cu atom in our test against measurement. So it makes Cu₂O unstable against CuO and Cu, though the real one is stable."], "values": {"band_gap_eV": 1.69, "gap_type": "indirect", "valence_top_at": "near k = (0.28, 0, −0.5)", "conduction_bottom_at": "zone-boundary point k = (0, 0.5, 0)", "least_direct_gap_eV": 1.89, "least_direct_gap_at": "Γ", "band_gap_with_spin_orbit_eV": 1.68, "least_direct_gap_with_spin_orbit_eV": 1.84}, "structure": {"cell": {"a": 4.919, "b": 5.613, "c": 10.245, "beta": 118.39}, "sites": [["Cu", "2e", 0, 0.1536, 0.25], ["Al", "2f", 0.5, 0.8307, 0.25], ["W", "4g", 0.2629, 0.3211, 0.006], ["O", "4g", 0.1929, 0.3865, 0.6111], ["O", "4g", 0.2469, 0.0948, 0.1272], ["O", "4g", 0.2894, 0.1475, 0.8626], ["O", "4g", 0.3213, 0.3861, 0.3845]], "relaxed_in": "r²SCAN", "starting_structure": "a calculated one from the Materials Project"}, "ground_state": {"method": "r²SCAN", "program": "dft", "energy_above_hull_meV_per_atom": 37, "band_gap_eV": 0.89, "band_gap_with_spin_orbit_eV": 0.88, "magnetic_order": "none"}, "run_times": {"this_property": ["HSE06 single point with band energies, 2 runs (24 atoms): 17 s (18 k-points, bands at 2 k-points) and 42 s (75 k-points, bands at 12 k-points) on 16 vCPUs (AMD EPYC).", "HSE06+SOC single point with band energies (24 atoms, 18 k-points, bands at 2 k-points): 64 s on 32 vCPUs (AMD EPYC).", "Together these used 50 vCPU-minutes."]}}